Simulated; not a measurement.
{"material": "amorphous SiO₂/largely crystalline HfO₂ with an oxide layer of V", "family": "dipole layers between amorphous silica and largely crystalline hafnia", "design": {"dopant": "V", "codopant": null, "share": 50}, "added_cations_1e14_per_cm2": {"V": 7.26}, "method": "Learned potentials made this structure. NEP89 quenched the two films, and PET-MAD relaxed them, and then, with every mass set to 25 u, melted the middle of the stack at 5000 K, held it at 3200 K for 4.5 ps, cooled it to 1400 K in 9 ps and then to 100 K, and relaxed it. r²SCAN at 500 eV (PAW, Γ point, dipole correction) then relaxed it for up to 12 steps, towards 0.12 eV/Å. Atoms tagged 0 stayed where the potentials put them, and those tagged 2 moved as one body. The undoped stacks' and crystalline oxides' values were calculated beforehand in the DFT code, with the same PAW files. A threshold shift is the vacuum step of a blank, which is the same stack with a layer of HfO₂, less this stack's.", "check_against_measurements": "This method missed its check: for six elements, differences between mean shifts were 0.32 V off, where 0.25 was allowed and predicting no change gives 0.44. That supports a large change's direction, and not its size. The other quantities are unchecked. No measured shift was compared for V.", "limits": "There is no silicon channel, gate metal or fixed charge, and the layer was put at the interface by hand. The potentials have no explicit long-range electrostatics. PET-MAD's energies favour large dipoles more than r²SCAN's do, so it probably exaggerates differences between layers. The slab's free faces can set its gap. The melt's height is fixed by an assumed volume for each oxide, which the added thickness mostly repeats.", "note": "This is one small glass. Its step scatters from glass to glass by 0.6 to 1.2 V, depending on the layer, so only the mean of many is a prediction. A state's shares are as the DFT code divides it among the atoms, and another division would give other shares.", "zero_of_the_shifts": "The blank only adds HfO₂ to HfO₂, which should shift nothing, yet its vacuum step lies 0.26 ± 0.05 V from that of the stack with no layer, for an unknown cause. So the zero of these shifts is unsure by about that much, and those from the blank were mostly more negative than the measured ones.", "threshold_shift_of_all_cells_V": {"mean": -0.254, "standard_error": 0.067, "cells": 125, "mean_from_the_stack_with_no_layer": 0.003}, "r2SCAN": {"vacuum_step_hafnia_less_silica_eV": -1.561, "slab_gap_eV": 2.047, "highest_filled_state_shares": {"Si": 0.0, "O": 0.94, "Hf": 0.06, "V": 0.0}, "lowest_empty_state_shares": {"Si": 0.0, "O": 0.27, "Hf": 0.03, "V": 0.7}, "threshold_shift_V": -0.351, "largest_force_left_eV_per_angstrom": 0.111, "dopants": {"V": {"effective_coordination_number": 3.88, "oxygen_bond_angstrom": 1.722, "share_of_its_oxygens_on_Si": 0.07, "share_of_its_oxygens_on_Hf": 0.79}}, "Si_O_Si_bridges": 45, "oxygens_on_one_Si": 6, "O_O_bonds": 0}, "structure_from_the_learned_potentials": {"cell_angstrom": [10.5, 10.5, 30.0], "elements": "Si Si O O O O Si Si O Si Si Si O O Si O O O O O Si Si Si O Si Si O O Si Si O Si O O O O O Si Si O O O O O O O O O O O Si O Si O O O Si O O O Si O O O O O O O O Si Si O O O O O O O O Hf Hf O Hf Hf O O Hf O O Hf Hf O O O Hf O O O O O O O Hf O O Hf Hf Hf Hf O O Hf Hf O O O Hf Hf O O O O O O Hf O O Hf Hf O O O O Hf O O Hf O O O Hf O Hf O O O V O O O O O O O O V V V V O V O O O O O O O V V O O", "tags": "0101000101110111110101010110000011101111000110111011010110100001100110101222221122222221122112121212111111122221122122211121221212122111112211111111111111111111111111111111", "positions_angstrom": [[0.085, 1.847, 6.298], [1.051, 8.173, 9.34], [5.733, 1.923, 8.961], [1.225, 2.82, 11.128], [9.48, 2.924, 5.667], [9.494, 8.159, 6.238], [8.336, 3.964, 6.294], [0.925, 10.073, 11.855], [6.788, 7.422, 6.008], [2.761, 3.249, 11.18], [6.0, 1.593, 10.623], [3.915, 0.039, 12.435], [6.843, 3.628, 5.719], [2.664, 7.205, 11.66], [4.19, 7.687, 11.301], [2.913, 4.843, 10.988], [5.283, 6.524, 11.595], [10.074, 0.412, 11.374], [8.656, 5.58, 6.189], [6.883, 7.581, 13.199], [0.212, 9.227, 6.589], [10.451, 3.767, 11.51], [4.4, 2.756, 8.566], [7.194, 2.869, 13.866], [8.275, 7.118, 6.67], [8.753, 7.693, 9.699], [1.312, 9.113, 10.611], [4.267, 8.167, 5.227], [3.259, 9.254, 5.977], [3.869, 7.798, 8.345], [1.657, 8.867, 5.866], [5.261, 3.991, 5.98], [5.167, 4.45, 13.499], [7.865, 6.993, 10.825], [0.606, 9.35, 13.271], [4.216, 2.88, 5.355], [4.359, 8.992, 12.2], [3.629, 4.098, 13.737], [6.856, 6.526, 11.965], [3.576, 2.808, 9.906], [1.594, 2.156, 5.749], [10.28, 0.24, 6.102], [2.362, 7.375, 8.773], [4.573, 8.057, 9.76], [2.334, 0.355, 12.129], [8.092, 7.309, 8.29], [8.663, 1.353, 9.253], [3.292, 2.904, 12.685], [6.164, 3.036, 11.376], [3.715, 9.208, 7.547], [6.47, 3.788, 12.783], [8.667, 9.281, 9.917], [5.203, 6.975, 5.906], [7.38, 5.077, 12.414], [8.313, 3.641, 7.874], [7.252, 0.645, 11.099], [8.715, 0.292, 10.461], [0.012, 2.103, 7.9], [10.304, 7.185, 9.69], [4.516, 6.73, 7.346], [3.172, 1.799, 6.026], [5.078, 5.465, 5.28], [3.427, 1.845, 7.637], [0.519, 5.31, 11.824], [9.601, 3.661, 10.11], [3.462, 0.288, 5.47], [4.916, 3.97, 7.592], [4.299, 0.275, 13.996], [4.728, 0.871, 11.312], [9.313, 2.744, 8.768], [2.079, 5.752, 12.021], [0.502, 9.185, 8.208], [3.802, 8.877, 17.805], [4.285, 4.319, 22.961], [1.808, 2.564, 24.718], [4.617, 6.069, 24.772], [9.867, 2.562, 24.773], [1.808, 6.066, 24.719], [9.515, 3.888, 16.08], [8.959, 2.485, 14.535], [3.174, 9.566, 23.245], [7.057, 9.567, 24.717], [5.762, 7.815, 24.347], [0.511, 4.311, 24.348], [4.285, 0.817, 22.961], [1.757, 7.816, 22.76], [0.51, 7.812, 24.347], [5.734, 10.461, 17.574], [7.761, 4.447, 18.58], [0.513, 0.812, 24.348], [8.425, 9.565, 23.245], [2.974, 0.595, 16.484], [2.281, 7.166, 18.859], [9.537, 0.813, 22.96], [4.369, 2.877, 19.656], [7.007, 7.812, 22.76], [1.182, 0.674, 18.622], [1.808, 9.564, 24.718], [4.287, 2.842, 17.633], [7.059, 6.067, 24.72], [0.585, 2.447, 20.683], [3.789, 0.683, 19.428], [7.25, 4.249, 20.491], [1.693, 3.034, 17.114], [2.855, 4.309, 19.194], [1.449, 7.575, 20.671], [1.291, 4.283, 20.573], [3.174, 6.068, 23.246], [5.76, 0.815, 24.348], [4.616, 9.565, 24.772], [7.055, 2.564, 24.717], [2.237, 7.437, 16.822], [10.18, 9.697, 14.971], [9.868, 6.063, 24.77], [1.757, 4.315, 22.762], [0.568, 8.52, 16.64], [8.424, 2.562, 23.246], [8.424, 6.063, 23.245], [4.614, 2.568, 24.773], [0.313, 5.978, 20.91], [1.134, 5.72, 16.407], [7.93, 8.254, 18.783], [9.535, 4.311, 22.961], [8.395, 2.669, 21.164], [3.174, 2.567, 23.245], [7.007, 0.814, 22.761], [5.262, 4.673, 20.141], [5.759, 4.316, 24.349], [4.41, 9.809, 15.711], [7.005, 4.316, 22.762], [3.092, 2.496, 21.133], [1.757, 0.817, 22.76], [9.536, 7.814, 22.958], [6.976, 8.026, 20.578], [8.288, 9.524, 21.172], [7.27, 6.353, 15.744], [7.53, 0.891, 20.671], [6.005, 4.262, 16.565], [4.286, 7.817, 22.959], [9.867, 9.562, 24.772], [1.861, 0.916, 20.564], [2.984, 6.173, 21.098], [4.084, 6.172, 19.276], [6.136, 2.307, 20.236], [2.599, 5.341, 13.523], [9.79, 3.226, 12.881], [3.218, 3.953, 16.962], [8.844, 9.666, 16.87], [4.979, 7.959, 19.937], [0.347, 0.971, 15.94], [3.421, 3.643, 15.278], [8.955, 8.116, 14.742], [0.162, 4.444, 18.683], [3.276, 8.277, 15.364], [5.895, 6.35, 18.189], [4.724, 9.785, 18.962], [9.464, 8.209, 18.005], [7.57, 0.323, 17.309], [7.32, 7.779, 14.848], [9.358, 6.531, 17.485], [6.906, 5.342, 17.284], [6.066, 10.024, 20.142], [9.049, 0.574, 14.187], [10.456, 8.421, 19.315], [8.174, 0.916, 18.759], [6.326, 9.02, 15.493], [3.591, 5.662, 17.189], [7.751, 6.164, 20.992], [1.559, 1.272, 17.072], [10.284, 4.989, 17.166], [2.317, 9.491, 21.029], [7.69, 1.541, 16.265]]}, "structure_after_r2SCAN": {"cell_angstrom": [10.5, 10.5, 30.0], "elements": "Si Si O O O O Si Si O Si Si Si O O Si O O O O O Si Si Si O Si Si O O Si Si O Si O O O O O Si Si O O O O O O O O O O O Si O Si O O O Si O O O Si O O O O O O O O Si Si O O O O O O O O Hf Hf O Hf Hf O O Hf O O Hf Hf O O O Hf O O O O O O O Hf O O Hf Hf Hf Hf O O Hf Hf O O O Hf Hf O O O O O O Hf O O Hf Hf O O O O Hf O O Hf O O O Hf O Hf O O O V O O O O O O O O V V V V O V O O O O O O O V V O O", "tags": "0101000101110111110101010110000011101111000110111011010110100001100110101222221122222221122112121212111111122221122122211121221212122111112211111111111111111111111111111111", "positions_angstrom": [[0.085, 1.847, 6.298], [1.059, 8.181, 9.329], [5.733, 1.923, 8.961], [1.226, 2.852, 11.124], [9.48, 2.924, 5.667], [9.494, 8.159, 6.238], [8.336, 3.964, 6.294], [0.953, 10.11, 11.802], [6.788, 7.422, 6.008], [2.762, 3.277, 11.162], [6.02, 1.607, 10.605], [3.927, 0.069, 12.392], [6.843, 3.628, 5.719], [2.661, 7.235, 11.632], [4.19, 7.714, 11.288], [2.91, 4.872, 10.964], [5.276, 6.548, 11.591], [10.093, 0.432, 11.343], [8.656, 5.58, 6.189], [6.893, 7.618, 13.163], [0.212, 9.227, 6.589], [10.452, 3.802, 11.484], [4.4, 2.756, 8.566], [7.203, 2.902, 13.836], [8.275, 7.118, 6.67], [8.761, 7.712, 9.686], [1.341, 9.134, 10.583], [4.267, 8.167, 5.227], [3.259, 9.254, 5.977], [3.869, 7.798, 8.345], [1.657, 8.867, 5.866], [5.261, 3.991, 5.98], [5.177, 4.489, 13.476], [7.871, 7.019, 10.814], [0.655, 9.392, 13.224], [4.216, 2.88, 5.355], [4.354, 9.013, 12.197], [3.638, 4.148, 13.695], [6.853, 6.551, 11.934], [3.582, 2.821, 9.907], [1.594, 2.156, 5.749], [10.28, 0.24, 6.102], [2.362, 7.375, 8.773], [4.578, 8.078, 9.753], [2.355, 0.401, 12.078], [8.092, 7.309, 8.29], [8.651, 1.364, 9.25], [3.296, 2.94, 12.668], [6.158, 3.052, 11.361], [3.715, 9.208, 7.547], [6.47, 3.814, 12.753], [8.663, 9.297, 9.905], [5.203, 6.975, 5.906], [7.376, 5.105, 12.386], [8.313, 3.641, 7.874], [7.271, 0.671, 11.114], [8.719, 0.304, 10.456], [0.012, 2.103, 7.9], [10.31, 7.201, 9.704], [4.516, 6.73, 7.346], [3.172, 1.799, 6.026], [5.078, 5.465, 5.28], [3.427, 1.845, 7.637], [0.519, 5.34, 11.796], [9.6, 3.675, 10.097], [3.462, 0.288, 5.47], [4.916, 3.97, 7.592], [4.321, 0.344, 13.944], [4.748, 0.875, 11.272], [9.313, 2.744, 8.768], [2.073, 5.789, 11.986], [0.502, 9.185, 8.208], [3.842, 8.971, 17.751], [4.246, 4.469, 22.879], [1.77, 2.714, 24.637], [4.579, 6.219, 24.691], [9.828, 2.712, 24.692], [1.77, 6.216, 24.638], [9.546, 3.965, 16.019], [8.968, 2.539, 14.502], [3.136, 9.716, 23.164], [7.019, 9.718, 24.636], [5.724, 7.965, 24.266], [0.472, 4.461, 24.266], [4.246, 0.967, 22.88], [1.718, 7.967, 22.678], [0.471, 7.963, 24.265], [5.776, 10.552, 17.527], [7.821, 4.578, 18.524], [0.474, 0.962, 24.267], [8.387, 9.715, 23.164], [3.073, 0.733, 16.448], [2.304, 7.291, 18.773], [9.498, 0.964, 22.879], [4.391, 3.016, 19.602], [6.969, 7.962, 22.678], [1.223, 0.776, 18.538], [1.77, 9.714, 24.637], [4.349, 2.981, 17.586], [7.02, 6.218, 24.638], [0.609, 2.581, 20.575], [3.816, 0.811, 19.368], [7.252, 4.396, 20.42], [1.719, 3.137, 17.07], [2.888, 4.441, 19.097], [1.446, 7.707, 20.578], [1.31, 4.419, 20.484], [3.135, 6.218, 23.164], [5.721, 0.965, 24.266], [4.578, 9.715, 24.691], [7.016, 2.714, 24.636], [2.266, 7.54, 16.746], [10.236, 9.767, 14.906], [9.829, 6.213, 24.689], [1.719, 4.466, 22.681], [0.593, 8.612, 16.585], [8.385, 2.712, 23.165], [8.386, 6.213, 23.164], [4.576, 2.719, 24.692], [0.324, 6.109, 20.821], [1.165, 5.819, 16.33], [7.925, 8.369, 18.671], [9.496, 4.461, 22.88], [8.397, 2.818, 21.085], [3.136, 2.718, 23.164], [6.968, 0.965, 22.68], [5.262, 4.808, 20.094], [5.721, 4.467, 24.267], [4.46, 9.903, 15.655], [6.966, 4.467, 22.681], [3.084, 2.646, 21.05], [1.719, 0.968, 22.679], [9.497, 7.964, 22.877], [7.011, 8.163, 20.488], [8.3, 9.66, 21.088], [7.306, 6.437, 15.682], [7.551, 1.04, 20.588], [6.086, 4.32, 16.498], [4.247, 7.967, 22.877], [9.828, 9.713, 24.691], [1.869, 1.045, 20.479], [2.978, 6.306, 21.011], [4.107, 6.308, 19.195], [6.161, 2.445, 20.149], [2.603, 5.382, 13.485], [9.793, 3.273, 12.857], [3.25, 4.065, 16.924], [8.873, 9.761, 16.796], [5.014, 8.086, 19.857], [0.436, 1.031, 15.856], [3.435, 3.721, 15.247], [8.99, 8.203, 14.688], [0.208, 4.562, 18.609], [3.313, 8.395, 15.303], [5.905, 6.43, 18.1], [4.745, 9.904, 18.907], [9.486, 8.306, 17.92], [7.6, 0.403, 17.252], [7.358, 7.863, 14.791], [9.395, 6.63, 17.394], [6.95, 5.432, 17.217], [6.068, 10.156, 20.094], [9.085, 0.635, 14.152], [10.463, 8.54, 19.237], [8.215, 1.004, 18.696], [6.376, 9.106, 15.458], [3.633, 5.775, 17.094], [7.768, 6.304, 20.929], [1.622, 1.377, 16.994], [10.318, 5.082, 17.087], [2.322, 9.623, 20.951], [7.72, 1.626, 16.215]]}, "run_times": ["melt and quench of 2 cells with the learned potential PET-MAD, 64 runs (172 atoms): 2,081 to 5,936 s each on 4 vCPUs (AMD EPYC, Intel Xeon).", "r²SCAN relaxation, 128 runs (172 atoms): 104 to 733 s each on 16 vCPUs (AMD EPYC, Intel Xeon).", "HSE06 single point, 4 runs (172 atoms): 557 to 805 s each on 16 vCPUs (AMD EPYC)."]}